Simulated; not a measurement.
{"formula": "Sn4Se3S", "space_group": "P2/c", "property": "relaxed structure and formation energy", "method": {"name": "r²SCAN+rVV10", "program": "our DFT code"}, "notes": ["DFT took every step of the relaxation. No distortion of lower symmetry was looked for, except any that an order of spins or orbitals brings, so the crystal may be unstable against one.", "The values with spin–orbit coupling rest on a further run, with no atom moved. All the others leave it out. In our tests on six compounds, our DFT code and VASP differed by 0.01 eV per atom on average in the coupling's effect on the formation energy.", "The hull is built from a list of measured and predicted phases of these elements, in the same method. Most of those were relaxed by a learned potential and then loosely by DFT, which in a few left the potential's cell as it was.", "A label such as Sn1 counts that element's sites, in the structure's order.", "The formation energy is relative to grey Sn, trigonal Se and orthorhombic S₈.", "Its two gaps alone don't show whether spin–orbit coupling has inverted the bands."], "caution": "Some of these results are doubtful; see the notes after them.", "values": {"formation_energy_eV_per_atom": -0.432, "energy_above_hull_meV_per_atom": 58, "cohesive_energy_eV_per_atom": 3.56, "band_gap_eV": 0.0, "states_at_fermi_level_per_eV_per_atom": 0.002, "unenhanced_sommerfeld_coefficient_mJ_per_K2_per_mol_of_atoms": 0.005, "density_g_per_cm3": 5.88, "volume_Å3_per_atom": 26.27, "magnetic_order": "none", "formation_energy_with_spin_orbit_eV_per_atom": -0.421, "band_gap_with_spin_orbit_eV": 0.08, "dimensions_of_bonding": 3, "is_polar": false, "nearest_neighbours_Å": {"Sn–S": 2.78, "Sn–Se": 2.88}, "neighbours": {"Sn1": "1 S at 2.78 Å and 5 Se at 2.96 to 3.15 Å [SnSSe₅ octahedron, angles 86 to 94°]", "Sn2": "4 Se at 2.88 to 3.02 Å and 2 S at 2.92 and 3.09 Å [SnSe₄S₂ octahedron]", "Se1": "6 Sn (2 at 2.88, 2 at 2.96 and 2 at 3.15 Å)", "Se2": "6 Sn (2 at 2.96, 2 at 2.99 and 2 at 3.02 Å)", "Se3": "6 Sn (2 at 2.96, 2 at 2.98 and 2 at 3.00 Å)", "S": "6 Sn (2 at 2.78, 2 at 2.92 and 2 at 3.09 Å)"}, "lowest_mixture_of_other_formulas": [{"formula": "SnSe", "space_group": "Pnma", "share_of_atoms": 0.75, "formation_energy_eV_per_atom": -0.478, "structure_is_from": "the Materials Project"}, {"formula": "SnS", "space_group": "Pnma", "share_of_atoms": 0.25, "formation_energy_eV_per_atom": -0.522, "structure_is_from": "the Materials Project"}], "energy_above_that_mixture_meV_per_atom": 58, "lower_form_from_a_second_start": {"space_group": "P2/c", "cell": {"a": 6.936, "b": 9.318, "c": 7.193, "beta": 114.04}, "sites": [["Sn", "4g", 0.2457, 0.1276, -0.0012], ["Sn", "4g", 0.265, 0.3776, 0.5012], ["Se", "2e", 0, 0.1748, 0.25], ["Se", "2e", 0, 0.597, 0.25], ["Se", "2f", 0.5, 0.9023, 0.25], ["S", "2f", 0.5, 0.3173, 0.25]]}}, "measured": ["Measured on Sn4Se3S (alloy, Pnma): band gap 0.99 eV (77 K).", "Measured on Sn4Se3S (alloy, Pnma): band gap 0.94 eV (300 K)."], "structure": {"cell": {"a": 7.249, "b": 8.463, "c": 7.277, "beta": 109.71}, "sites": [["Sn", "4g", 0.2572, 0.1353, 0.0081], ["Sn", "4g", 0.2532, 0.3723, 0.4949], ["Se", "2e", 0, 0.1365, 0.25], ["Se", "2e", 0, 0.625, 0.25], ["Se", "2f", 0.5, 0.8743, 0.25], ["S", "2f", 0.5, 0.3597, 0.25]], "relaxed_in": "r²SCAN+rVV10", "before_relaxation": {"source": "a calculated one from the Alexandria database", "space_group": "P2/c", "cell": {"a": 7.342, "b": 8.489, "c": 7.351, "beta": 109.47}, "sites": [["Sn", "4g", 0.2539, 0.1312, 0.0062], ["Sn", "4g", 0.2567, 0.3769, 0.4967], ["Se", "2e", 0, 0.1276, 0.25], ["Se", "2e", 0, 0.625, 0.25], ["Se", "2f", 0.5, 0.8742, 0.25], ["S", "2f", 0.5, 0.3721, 0.25]]}}, "notes_on_the_results": {"notes": ["The states at the Fermi level are averaged over about 0.1 eV. The mesh of k-points doesn't resolve so few, so they and the Sommerfeld coefficient are only rough.", "Through its 5 Se and 1 S, Sn1 shares edges with 12 Sn, and corners with 6 Sn (Sn–S/Se–Sn 176 to 180°). Through its 4 Se and 2 S, Sn2 shares edges with 12 Sn, and corners with 6 Sn (Sn–S/Se–Sn 176 to 179°).", "Started from a learned potential's guess instead, DFT relaxes the crystal into another form, with space group P2/c and 26.54 Å³ per atom, which is 4 meV per atom lower.", "Neighbours in that form: Sn1 has 1 S at 2.63 Å and 5 Se at 2.86 to 3.40 Å [SnSSe₅ octahedron, uneven bonds, angles 77 to 109°]. Sn2 has 4 Se at 2.74 to 3.21 Å and 1 S at 2.94 Å [1 more S at 3.40 Å]. Se1 has 6 Sn (2 at 2.74, 2 at 2.98 and 2 at 3.40 Å). Se2 has 6 Sn (2 at 2.85, 2 at 3.05 and 2 at 3.20 Å). Se3 has 6 Sn (2 at 2.86, 2 at 2.99 and 2 at 3.21 Å). S has 4 Sn (2 at 2.63 and 2 at 2.94 Å). The shortest Sn–Sn distance is 3.73 Å.", "The other values and the later notes are of the crystal, and not of that form.", "Another structure of this formula, one from OQMD in space group Pm, lies 54 meV per atom below the crystal. That structure has a formation energy of −0.486 eV per atom and 26.6 Å³ per atom, and is listed with 8 atoms in its primitive cell. On its own mesh of k-points, that structure's gap is 1.0 eV in r²SCAN+rVV10 (a full calculation, which looks between those k-points, may find it up to 1 eV narrower, or closed).", "No moments survive from a start with parallel spins.", "Any gap is under 0.05 eV, as the valence and conduction bands touch or nearly do. They are at most 0.03 eV apart.", "Its bands, in r²SCAN+rVV10, touch or overlap only slightly, and that functional can close a real gap."], "on_the_method": {"known_error": "On compounds with a large volume per atom in our tests, it missed measured formation enthalpies by 0.06 eV per atom and volumes by 1.7% on average. Its competing phases and elements may have used any of our builds. Put on one zero, their energies agreed within 0.13 meV per atom in nine of ten, but about one magnetic run in fifty ended in another state."}}, "run_times": {"relaxation_and_ground_state": ["The learned potential PET-MAD, first guess at the structure, which DFT may not use (16 atoms): 12 s on 4 vCPUs (AMD EPYC).", "Our DFT code, r²SCAN+rVV10 single point, 3 runs (16 atoms): from 9 s (24 k-points, spin-polarised) to 15 s (5×5×5 k-mesh) on 16 vCPUs (AMD EPYC), summing to 33 s.", "Our DFT code, r²SCAN+rVV10 relaxation, 4 runs (16 atoms): from 9 s (3×3×3 k-mesh, 6 steps) to 28 s (48 k-points, 10 steps) on 16 vCPUs (AMD EPYC), summing to 82 s.", "Our DFT code, r²SCAN+rVV10 single point with band energies, 5 runs (16 atoms, 60 k-points): from 9 s (bands at 9 k-points) to 21 s (bands at 121 k-points) on 16 vCPUs (AMD EPYC), summing to 72 s.", "Our DFT code, r²SCAN+rVV10 single point with density of states (16 atoms, 48 k-points, 384-point k-mesh for the density of states): 17 s on 16 vCPUs (AMD EPYC).", "Our DFT code, r²SCAN+rVV10+SOC single point with density of states (16 atoms, 48 k-points, 384-point k-mesh for the density of states): 57 s on 16 vCPUs (AMD EPYC).", "Our DFT code, r²SCAN+rVV10+SOC single point with band energies, 2 runs (16 atoms, 48 k-points): 31 s (bands at 14 k-points) and 72 s (with a search for the band edges over many further k-points) on 16 vCPUs (AMD EPYC).", "Together these used 98 vCPU-minutes."]}}